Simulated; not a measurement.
{"material": "Fm-3m ZrO₂(110), distorted by relaxation, on Im-3m Ta(110)", "what": "A dielectric film's permittivity, and the inverse capacitance of its ideal interface, calculated in r²SCAN+rVV10", "check_against_measurements": "The interface capacitance from this method failed its check against measurements, so it is only an ideal, abrupt interface's and shouldn't be taken for a real device's. On six measured capacitors it did worse than guessing, being about 60 m²/F too low for two of amorphous Al₂O₃, for which sapphire stood in, and from 7 too low to 9 too high for the others. The permittivities were far better than guessing, but also missed the bars that were set beforehand: the static one through a few crystals with soft modes, and the electronic one narrowly.", "cell": {"method": "Both lattices are from r²SCAN+rVV10 in VASP, and the electrode is strained to fit the film. This is the pair's smallest fit, whose faces needn't be those that would grow. The learned potential PET-MAD, with D3's dispersion, relaxed 32 placings and chose the endings and how the two lie. r²SCAN+rVV10 in our DFT code then relaxed the stack to 0.01 eV/Å, within any symmetry that it nearly had, and with the electrode's last 3 Å held where that potential left it. The DFT runs have no spin. It wasn't searched for unstable modes, and nothing tests whether the two would react.", "film": {"bulk_lattice_lengths_A": [5.081, 5.081, 5.081], "atoms": 144, "thickness_between_outer_atoms_A": 21.7, "plane_at_the_interface_before_relaxing": "4 Zr and 8 O"}, "electrode": {"bulk_lattice_lengths_A": [3.294, 3.294, 3.294], "atoms": 45, "thickness_between_outer_atoms_A": 9.3, "plane_at_the_interface_before_relaxing": "9 Ta", "strain_in_the_plane": "+2.8% and +2.8%"}, "shortest_distance_across": "1.98 Å, from the electrode's Ta to the film's O"}, "warnings": ["Some of these results are doubtful; see the notes after them."], "definitions": "The permittivity is along the film's normal. For a film of thickness t, 1/C per area is t/(ε ε₀) plus this one interface's inverse capacitance, and a capacitor's other interface adds its own. t counts from where the film would begin if all its atoms had the density of its middle, and each Å by which that plane is moved into the film adds 11.29/ε m²/F. A negative value only means that the film acts thinner than t. The added oxide thickness is the same quantity in Å of SiO₂. The electrode's imperfect screening is included. A small part of that, the Fermi level's rise within its bands, was worked out from its levels outside the program. Here t counts from 1.02 Å above the electrode's highest atom. Our DFT code's own output counts t from the input's dielectric_boundary, midway between the two sides, and lacks that small part, so it prints another value.", "with_relaxed_ions": {"method": "r²SCAN+rVV10, on 3×3 k-points with 0.15 eV of Gaussian smearing. A charged sheet over the film draws in 3×10¹² electrons per cm², and the values come from a straight line through the potential's change in the film. The ions relax in its field, at 0 K, with the film free along its normal and in shear but clamped in its plane. Constant forces cancel those that the first relaxation left.", "program": "Our DFT code (PAW, 500 eV)", "known_error": "The permittivity was a median of 4% from measurements at room temperature, on 39 crystals, but four of the five measured above 30 came out 18 to 110% too high. The inverse capacitance failed its check, and in trials on about 40 stacks a thicker film, a tighter relaxation or an electrode's finer k-mesh moved it by up to 0.8 m²/F, but for one that then fell into another structure.", "warnings": ["Some of these results are doubtful; see the notes after them."], "why_null": "The film is too thin or uneven for one permittivity, which varies by 6% in its middle.", "errors_from_the_lines_bend_and_any_leak_alone": {"permittivity": 3.0, "inverse_capacitance_m2_per_F": 0.2}, "static_permittivity": null, "inverse_interface_capacitance_m2_per_F": 0.9, "added_oxide_thickness_A": 0.3, "notes_on_the_results": {"warnings": ["The gate stack's results may be inaccurate because the permittivity varies by 6.3% near the middle of the film. Use a thicker film of one material.", "So high a permittivity rests on a soft mode, and is very sensitive to the lattice and the temperature."]}}, "with_frozen_ions": {"method": "r²SCAN+rVV10, on 3×3 k-points with 0.15 eV of Gaussian smearing. A charged sheet over the film draws in 3×10¹² electrons per cm², and the values come from a straight line through the potential's change in the film. The ions are frozen.", "program": "Our DFT code (PAW, 500 eV)", "known_error": "The permittivity was 5% too high on average, against 36 measured crystals. This inverse capacitance wasn't compared with measurements. A k-mesh twice as fine moved it by up to 0.3 m²/F on ten electrodes. VASP repeated it within 0.5 on five of the six stacks that had a value in both codes.", "errors_from_the_lines_bend_and_any_leak_alone": {"permittivity": 0.02, "inverse_capacitance_m2_per_F": 0.1}, "electronic_permittivity": 5.02, "inverse_interface_capacitance_m2_per_F": -2.2, "added_oxide_thickness_A": -0.8}, "bulk_crystal": {"method": "The dielectric response of the film's bulk crystal in r²SCAN+rVV10, along the film's normal, at 0 K and in a fixed cell", "program": "our DFT code", "known_error": "Against measurements, the electronic value was 5% too high on average (41 crystals). The static one was a median of 5% off (43), but up to 60% too high where a mode is soft, and over three times too high in rutile.", "pressure_at_this_lattice_GPa": -0.4, "static_permittivity": 37.8, "electronic_permittivity": 5.33}, "structure": {"about": "As relaxed above. The first 144 atoms are the film's.", "cell_in_the_plane_A": [[7.185, 5.081], [-7.185, 5.081]], "symbols": "Zr O O Zr O O Zr O O Zr O O Zr O O Zr O O Zr O O Zr O O Zr O O Zr O O Zr O O Zr O O Zr O O Zr O O Zr O O Zr O O Zr O O Zr O O Zr O O Zr O O Zr O O Zr O O Zr O O Zr O O Zr O O Zr O O Zr O O Zr O O Zr O O Zr O O Zr O O Zr O O Zr O O Zr O O Zr O O Zr O O Zr O O Zr O O Zr O O Zr O O Zr O O Zr O O Zr O O Zr O O Zr O O Zr O O Zr O O Zr O O Ta Ta Ta Ta Ta Ta Ta Ta Ta Ta Ta Ta Ta Ta Ta Ta Ta Ta Ta Ta Ta Ta Ta Ta Ta Ta Ta Ta Ta Ta Ta Ta Ta Ta Ta Ta Ta Ta Ta Ta Ta Ta Ta Ta Ta", "positions_A": "-2.11 7.93 37.27; 3.21 4.11 37.68; -3.85 6.75 37.33; -4.06 5.22 36.04; -1.76 6.67 35.64; 4.81 4.08 35.53; -2.15 7.61 33.79; 3.36 3.58 33.38; -4.01 6.26 34.12; -3.85 5.05 32.05; -2.23 6.34 32.15; 5.29 3.83 31.75; -2.03 7.66 30.11; 3.15 3.87 30.29; -3.65 6.41 29.95; -3.76 5.14 28.31; -1.80 6.38 28.13; -2.17 8.92 28.48; -1.92 7.63 26.47; 3.64 3.83 26.28; -3.93 6.36 26.63; -3.70 5.08 24.65; -2.07 6.36 24.84; 5.51 3.82 24.48; -1.83 7.70 22.82; 3.34 3.87 23.01; -3.45 6.43 22.64; -3.59 5.21 21.01; -1.69 6.46 20.73; 5.31 4.10 21.45; -1.76 7.22 18.78; 3.94 3.56 19.31; -3.80 6.14 19.07; -3.87 4.82 17.08; -1.78 5.70 17.29; -1.76 8.58 17.11; 1.50 2.81 37.28; -0.15 4.16 37.30; -0.21 1.87 38.09; -0.35 10.16 35.39; -6.00 6.52 35.78; 1.74 3.95 35.48; 1.55 2.55 33.83; -0.46 3.71 34.10; -0.17 1.23 33.56; -0.25 -0.02 31.91; 1.76 1.30 31.86; 1.26 3.80 32.12; 1.56 2.53 30.18; -0.06 3.84 29.93; -0.37 1.31 30.34; -0.17 0.01 28.29; 1.43 1.31 28.48; 1.77 3.85 28.09; 1.65 2.58 26.47; -0.35 3.84 26.62; 0.05 1.28 26.28; -0.08 0.08 24.56; 1.85 1.29 24.42; 1.49 3.82 24.82; 1.72 2.60 22.83; 0.10 3.88 22.64; -0.29 1.33 22.90; 7.12 5.07 20.88; 1.64 1.34 21.18; 1.91 3.91 20.88; 1.86 2.53 19.35; -0.12 3.77 19.36; 0.33 1.15 18.92; -0.10 9.94 17.37; -5.55 5.97 16.40; 1.92 3.57 17.64; 1.21 7.97 37.36; -0.40 9.30 37.17; -0.53 7.08 38.14; -0.33 5.12 35.56; 1.28 6.48 35.91; -5.63 3.91 35.42; 1.56 7.60 33.79; -0.44 8.80 33.86; -0.08 6.27 33.65; -0.27 5.13 31.94; 1.75 6.38 31.83; -5.81 3.81 32.12; 1.61 7.64 30.14; -0.03 8.93 29.95; -0.38 6.40 30.32; -0.18 5.08 28.28; 1.42 6.39 28.48; 1.83 8.91 28.16; 1.65 7.68 26.49; -0.29 8.89 26.69; 0.05 6.37 26.28; -0.12 5.12 24.63; 1.88 6.36 24.46; -5.65 3.84 24.85; 1.76 7.63 22.84; 0.26 8.98 22.63; -0.25 6.39 22.96; -0.04 5.13 20.97; 1.58 6.48 21.14; -5.21 3.95 20.63; 1.86 7.63 19.20; -0.31 8.79 19.29; 0.23 6.32 18.93; 0.28 4.89 17.40; 2.05 5.92 16.60; 1.51 8.51 17.34; -1.83 2.69 37.37; -4.66 4.29 37.77; 3.46 6.90 37.47; 3.25 5.43 36.08; 5.37 6.61 35.68; -2.33 4.12 35.93; -2.12 2.50 33.73; -3.76 3.67 33.56; 3.20 6.26 34.08; 3.31 5.04 31.98; 4.91 6.35 32.10; -1.84 3.78 31.86; -2.02 2.59 30.13; -3.95 3.85 30.35; 3.53 6.41 29.92; 3.40 5.12 28.31; -1.78 1.31 28.14; -2.16 3.84 28.48; -1.94 2.53 26.47; -3.55 3.83 26.29; 3.28 6.37 26.65; 3.51 5.10 24.66; 5.13 6.36 24.82; -1.76 3.83 24.42; -1.86 2.65 22.73; -3.87 3.91 22.92; 3.73 6.43 22.60; 3.62 5.11 20.99; -1.69 1.34 20.57; -1.99 3.95 21.15; -1.64 2.45 18.80; -3.36 3.48 18.66; 3.19 6.05 19.17; 3.65 4.71 17.56; 5.17 6.11 17.31; -0.65 3.10 16.98; -1.92 8.64 6.00; -0.32 8.08 8.13; -1.91 8.63 10.42; -0.31 8.05 12.72; -1.93 8.64 15.01; -6.71 5.26 6.00; -5.11 4.69 8.13; -6.72 5.25 10.39; -5.14 4.69 12.53; -6.68 5.27 14.65; -4.31 6.95 6.00; -2.72 6.38 8.13; -4.31 6.96 10.39; -2.72 6.43 12.67; -4.38 7.02 14.86; 1.28 7.51 6.00; 2.87 6.95 8.13; 1.26 7.51 10.43; 2.86 6.89 12.73; 1.39 7.58 15.32; -3.51 4.13 6.00; -1.92 3.56 8.13; -3.52 4.11 10.37; -1.85 3.56 12.56; -3.49 3.94 14.50; -1.12 5.82 6.00; 0.48 5.25 8.13; -1.11 5.83 10.44; 0.45 5.28 12.72; -1.37 5.82 15.05; 2.07 4.69 6.00; 3.67 4.12 8.13; 2.07 4.70 10.44; 3.69 4.13 12.66; 2.08 4.68 14.85; 4.47 6.38 6.00; 6.07 5.82 8.13; 4.46 6.37 10.41; 6.03 5.81 12.60; 4.75 6.32 15.08; -0.32 3.00 6.00; 1.28 2.43 8.13; -0.30 2.99 10.39; 1.28 2.46 12.66; -0.38 3.09 15.02"}, "notes_on_the_results": {"warnings": ["In the film's middle, bonds have changed by 0.13 Å rms and the spacing by +2.2%. So it is no longer quite the named crystal."]}, "run_times": ["structure search with the learned potential PET-MAD and D3 (189 atoms): 925 s on 16 vCPUs (AMD EPYC).", "r²SCAN+rVV10 relaxation of the stack in our DFT code (189 atoms): 1,627 s on 32 vCPUs (AMD EPYC).", "r²SCAN+rVV10 gating of the stack with frozen ions in our DFT code (189 atoms): 729 s on 32 vCPUs (AMD EPYC).", "r²SCAN+rVV10 gating of the stack with relaxed ions in our DFT code (189 atoms): 4,823 s on 60 vCPUs (Intel Xeon).", "r²SCAN+rVV10 dielectric response of the bulk crystal in our DFT code (3 atoms): 14 s on 16 vCPUs (AMD EPYC)."]}